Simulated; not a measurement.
{"formula": "Be2GeSiP4", "space_group": "I-4", "property": "Seebeck coefficient against doping and temperature", "of": {"carriers": "electrons"}, "method": {"name": "Boltzmann equation at a constant relaxation time, on HSE06's bands with spin–orbit coupling, as our own script fitted them to its levels and r²SCAN's", "program": "The DFT code and BoltzTraP2 26.3.1"}, "notes": ["BoltzTraP2 interpolated the bands from 383 k-points that symmetry leaves distinct, and misses further points near the edges by about 1 meV.", "Each mass is that of one parabolic band with as many electrons and the same conductivity or Seebeck coefficient.", "The values without an axis are for grains of all orientations side by side.", "While one sign of carrier conducts, the coefficient depends on how the relaxation time changes with energy, and not on its length. The second set of values has scattering in proportion to the density of states, which in doped crystals missed measurements by more, nearly always falling short, and sometimes had the wrong sign.", "Doping only moves the Fermi level in the static crystal's bands, which is crude at 10²¹ per cm³. Phonon drag and polarons are left out, and whether the crystal can be so doped or so heated isn't calculated."], "caution": "Some of these results are doubtful; see the notes after them.", "values": {"net_doping_per_cm3": [1e+18, 1e+19, 1e+20, 1e+21], "seebeck_coefficient_microvolt_per_K": {"300 K": [-361, -177, -61, -39], "600 K": [-469, -277, -132, -75], "900 K": [-558, -364, -203, -106]}, "seebeck_coefficient_with_scattering_by_density_of_states_microvolt_per_K": {"300 K": [-300, -123, -19, -23], "600 K": [-393, -202, -52, -38], "900 K": [-455, -260, -93, -48]}, "seebeck_coefficient_by_axis_microvolt_per_K": {"a": {"300 K": [-361, -178, -60, -40], "600 K": [-470, -278, -134, -76], "900 K": [-560, -366, -206, -107]}, "c": {"300 K": [-359, -176, -62, -39], "600 K": [-468, -276, -129, -73], "900 K": [-552, -358, -195, -102]}}, "conductivity_over_relaxation_time_1e18_per_ohm_m_s": {"300 K": [0.072, 0.69, 5.3, 46], "600 K": [0.061, 0.6, 5.1, 46], "900 K": [0.054, 0.54, 4.9, 45]}, "conductivity_over_relaxation_time_by_axis_1e18_per_ohm_m_s": {"a": {"300 K": [0.078, 0.75, 5.8, 53], "600 K": [0.067, 0.65, 5.6, 52], "900 K": [0.06, 0.59, 5.4, 52]}, "c": {"300 K": [0.06, 0.57, 4.4, 33], "600 K": [0.05, 0.49, 4.2, 33], "900 K": [0.044, 0.43, 3.9, 33]}}, "undoped_seebeck_coefficient_microvolt_per_K": {"900 K": 119}, "undoped_seebeck_coefficient_with_scattering_by_density_of_states_microvolt_per_K": {"900 K": -549}, "undoped_seebeck_coefficient_by_axis_microvolt_per_K": {"a": {"900 K": 74}, "c": {"900 K": 223}}, "undoped_conductivity_over_relaxation_time_1e18_per_ohm_m_s": {"900 K": 0.0004}, "undoped_conductivity_over_relaxation_time_by_axis_1e18_per_ohm_m_s": {"a": {"900 K": 0.00042}, "c": {"900 K": 0.00036}}, "undoped_carriers_of_each_sign_per_cm3": {"900 K": 3500000000000000.0}, "fermi_level_above_the_conduction_band_bottom_eV": {"300 K": [-0.04, 0.03, 0.18, 0.48], "600 K": [-0.15, -0.02, 0.16, 0.47], "900 K": [-0.28, -0.1, 0.11, 0.46]}, "conductivity_mass_in_electron_masses": {"300 K": [0.39, 0.41, 0.53, 0.61], "600 K": [0.46, 0.47, 0.55, 0.61], "900 K": [0.52, 0.52, 0.57, 0.62]}, "seebeck_mass_in_electron_masses": {"300 K": [0.36, 0.36, 0.44, 1.3], "600 K": [0.41, 0.42, 0.55, 1.3], "900 K": [0.55, 0.56, 0.71, 1.3]}, "highest_power_factor_over_relaxation_time_1e10_W_per_m_K2_s": {"300 K": 8.4, "600 K": 26, "900 K": 51}, "doping_at_that_power_factor_per_cm3": {"300 K": 6e+20, "600 K": 8e+20, "900 K": 1e+21}, "seebeck_coefficient_at_that_power_factor_microvolt_per_K": {"300 K": -54, "600 K": -84, "900 K": -106}, "with_a_coefficient_of_at_least_100_microvolt_per_K": {"highest_power_factor_over_relaxation_time_1e10_W_per_m_K2_s": {"300 K": 2.3, "600 K": 24}, "doping_at_that_power_factor_per_cm3": {"300 K": 2e+19, "600 K": 5e+20}, "seebeck_coefficient_at_that_power_factor_microvolt_per_K": {"300 K": -136, "600 K": -100}}, "gap_of_these_bands_eV": 1.55}, "structure": {"cell": {"a": 5.152, "c": 10.293}, "sites": [["Be", "2a", 0, 0, 0], ["Be", "2c", 0, 0.5, 0.25], ["Ge", "2b", 0, 0, 0.5], ["Si", "2d", 0, 0.5, 0.75], ["P", "8g", 0.2306, 0.2437, 0.1274]], "relaxed_in": "r²SCAN", "starting_structure": "a calculated one from the Open Quantum Materials Database"}, "ground_state": {"method": "r²SCAN", "program": "dft", "energy_above_hull_meV_per_atom": 0, "magnetic_order": "none"}, "notes_on_the_results": {"notes": ["The bands are r²SCAN's, corrected by a fit to HSE06's own levels at 62 k-points. Near the edges the fit misses a point that is left out of it by about 1 meV, on average.", "The bands have a gap of 1.55 eV, against a gap of 1.06 eV in r²SCAN with spin–orbit coupling.", "Within 0.3 eV of their bottom, the conduction bands have minima at the zone-boundary point k = (0, 0, 1) (one valley). Here k is in the reciprocal axes of the conventional cell. Valleys with a barrier of under 15 meV between them count as one.", "The undoped values hang on the gap, and the coefficient above all on the assumption that electrons and holes have the same relaxation time. At 900 K the two sets disagree even in its sign, so the bands alone don't settle it. At 900 K they hold only for a perfect crystal, since a real one's defects can outnumber so few carriers. At 900 K the coefficient can be tens of μV/K off, since the sums count no state over 18 kT from the Fermi level. At 300 and 600 K the gap is too wide for the sums to give them.", "The highest power factor is sought among the dopings of 10¹⁷ to 10²¹ per cm³ that give the coefficient the carriers' own sign, and leave the Fermi level within 0.5 eV of the gap. At 900 K it is still rising at one of those limits. At 300 and 600 K its coefficient is under 100 μV/K in size, so the carriers' own conduction of heat would leave a poor thermoelectric.", "The remaining notes are on the crystal's structure and ground state.", "At its size, the gap in r²SCAN is typically 20 to 40% too narrow, by our tests, and can be under half the real one."], "on_the_method": {"known_error": "In our only tests with gaps over 1 eV in r²SCAN, on three oxides and TiCoSb, whose gaps reach 2.2 eV, it fell short of all 14 measured coefficients, typically by a third."}}, "run_times": {"this_property": ["r²SCAN+SOC single point with band energies, 4 runs (8 atoms, 75 k-points): from 12 s (bands at 39 k-points) to 26 s (bands at 186 k-points) on 16 vCPUs (AMD EPYC), summing to 71 s.", "r²SCAN+SOC single point with band energies (8 atoms, 75 k-points, bands at 14 k-points): 17 s on 4 vCPUs (AMD EPYC).", "Gaussian-process model of a hybrid's correction to the bands, 3 runs: 2 s each on 4 vCPUs (AMD EPYC), summing to 6 s.", "HSE06+SOC single point with band energies, 2 runs (8 atoms, 4×4×4 k-mesh, light settings): 76 s (bands at 20 k-points) and 87 s (bands at 28 k-points) on 16 vCPUs (AMD EPYC).", "BoltzTraP2, band interpolation and Boltzmann transport (8 atoms, 14 bands, 383 irreducible k-points): 20 s on 4 vCPUs (AMD EPYC).", "BoltzTraP2, band interpolation and search for valleys (8 atoms, 14 bands, 383 irreducible k-points): 22 s on 4 vCPUs (AMD EPYC).", "Together these used 67 vCPU-minutes."]}}